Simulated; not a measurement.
{"series": "Au on Sc's site in different crystals", "what_changes": "the host, in order of its band gap", "about": "These values are gathered from the members' own records, and the series may have further members that aren't given here. A pair of members is compared in the methods that have both. The methods disagree on it if two put it in opposite orders, each by more than any stated margin, and it's otherwise too close to tell if one is within that margin. Signs are counted likewise. A percentage is null where the mean size is within the margin. Agreement between methods doesn't show that they're right.", "quantities": [{"quantity": "the donor level, at which it stops being positive, in eV below the conduction-band bottom", "methods_and_checks": ["Each member is one guest atom in a supercell at one k-point, corrected for the cell's size, and usually by a larger cell in r²SCAN, which in narrow gaps has four. With VASP its structures were searched for in PBEsol and relaxed in r²SCAN, with rVV10 where that is named. The hybrids HSE06 and DD-RSH-CAM, in our DFT code, start mainly from those and from each other's, and r²SCAN's levels are set against HSE06's band edges, so the three aren't independent. Spin–orbit coupling is left out. Where an element has several sites, members may be on different ones. A value that isn't settled is left out, and the members' own records have further doubts. On 104 measured levels r²SCAN was 14% of the gap off on average, which passed our mark. It missed on 3d metals on a site and in Ge. On 105 measured levels HSE06 was 13% of the gap off on average, which passed our mark. It missed on 3d metals on a site, on interstitials and in Ge. On 98 measured levels DD-RSH-CAM was 16% of the gap off on average, which passed our mark. It missed on 3d metals on a site, on interstitials, in Ge, on single acceptors, on interstitial hydrogen and on 3d metals. The tests of the method as it's run here weren't blind: the calculation, and our rules for which values count, were refined after results on those cases had been seen, though nothing was fitted to them. In earlier blind tests against measurement, all three passed our mark on hydrogen and missed it on single donors, and r²SCAN passed it on 3d metals and missed it on single acceptors. A level in the gap is never negative, so the tally of signs says nothing here."], "members": [{"member": "Sc2O3 (Ia-3)", "note": "It rests on a trapped carrier's orbital in r²SCAN.", "r²SCAN": 4.15, "HSE06": 4.47, "DD-RSH-CAM": 5.38}, {"member": "ScAl7N8 (Cm)", "r²SCAN": 3.67, "HSE06": 3.87, "DD-RSH-CAM": 3.99}], "agreement": {"margin": 0.05, "all methods": {"on_each_member's_sign": {"agree": 2, "disagree": 0}, "on_each_pair's_order": {"agree": 1, "disagree": 0}}, "HSE06 against r²SCAN": {"on_each_member's_sign": {"agree": 2, "disagree": 0}, "on_each_pair's_order": {"agree": 1, "disagree": 0}, "mean_difference": 0.26, "mean_absolute_difference_as_percent_of_the_mean_size": 6.6, "mean_absolute_difference_in_changes_between_members_as_percent_of_their_mean_size": 25.0}, "DD-RSH-CAM against r²SCAN": {"on_each_member's_sign": {"agree": 2, "disagree": 0}, "on_each_pair's_order": {"agree": 1, "disagree": 0}, "mean_difference": 0.775, "mean_absolute_difference_as_percent_of_the_mean_size": 19.8, "mean_absolute_difference_in_changes_between_members_as_percent_of_their_mean_size": 189.6}}}, {"quantity": "the acceptor level, at which it turns negative, in eV above the valence-band top", "methods_and_checks": ["Each member is one guest atom in a supercell at one k-point, corrected for the cell's size, and usually by a larger cell in r²SCAN, which in narrow gaps has four. With VASP its structures were searched for in PBEsol and relaxed in r²SCAN, with rVV10 where that is named. The hybrids HSE06 and DD-RSH-CAM, in our DFT code, start mainly from those and from each other's, and r²SCAN's levels are set against HSE06's band edges, so the three aren't independent. Spin–orbit coupling is left out. Where an element has several sites, members may be on different ones. A value that isn't settled is left out, and the members' own records have further doubts. On 104 measured levels r²SCAN was 14% of the gap off on average, which passed our mark. It missed on 3d metals on a site and in Ge. On 105 measured levels HSE06 was 13% of the gap off on average, which passed our mark. It missed on 3d metals on a site, on interstitials and in Ge. On 98 measured levels DD-RSH-CAM was 16% of the gap off on average, which passed our mark. It missed on 3d metals on a site, on interstitials, in Ge, on single acceptors, on interstitial hydrogen and on 3d metals. The tests of the method as it's run here weren't blind: the calculation, and our rules for which values count, were refined after results on those cases had been seen, though nothing was fitted to them. In earlier blind tests against measurement, all three passed our mark on hydrogen and missed it on single donors, and r²SCAN passed it on 3d metals and missed it on single acceptors. A level in the gap is never negative, so the tally of signs says nothing here."], "members": [{"member": "Sc2O3 (Ia-3)", "note": "It is (0/−2) in r²SCAN.", "r²SCAN": 3.09, "HSE06": 3.14, "DD-RSH-CAM": 3.75}, {"member": "ScAl7N8 (Cm)", "r²SCAN": 2.46, "HSE06": 2.27, "DD-RSH-CAM": 2.76}], "agreement": {"margin": 0.05, "all methods": {"on_each_member's_sign": {"agree": 2, "disagree": 0}, "on_each_pair's_order": {"agree": 1, "disagree": 0}}, "HSE06 against r²SCAN": {"on_each_member's_sign": {"agree": 2, "disagree": 0}, "on_each_pair's_order": {"agree": 1, "disagree": 0}, "mean_difference": -0.07, "mean_absolute_difference_as_percent_of_the_mean_size": 4.3, "mean_absolute_difference_in_changes_between_members_as_percent_of_their_mean_size": 38.1}, "DD-RSH-CAM against r²SCAN": {"on_each_member's_sign": {"agree": 2, "disagree": 0}, "on_each_pair's_order": {"agree": 1, "disagree": 0}, "mean_difference": 0.48, "mean_absolute_difference_as_percent_of_the_mean_size": 17.3, "mean_absolute_difference_in_changes_between_members_as_percent_of_their_mean_size": 57.1}}}, {"quantity": "formation energy from the elements at 0 K, with the Fermi level in mid-gap, in eV", "methods_and_checks": ["The guest comes from its element at 0 K, and any atom that it replaces returns to its own, so no compound limits their chemical potentials. The Fermi level is in the middle of HSE06's gap, and each method has its own lowest charge there. The elements have r²SCAN's structures and magnetic orders in each method, but for weak moments and moves worth under 0.05 eV, and any change that r²SCAN found in a larger supercell is added in each. Unless it's noted otherwise, the r²SCAN and rev-vdW-DF2 values are VASP's, shifted by our DFT code's difference from it on single points in r²SCAN. The HSE06 value comes from the same code and supercells as its levels, with no dispersion forces. The rev-vdW-DF2 value comes from single points in VASP on r²SCAN's structures and spins, at each charge within 0.5 eV of the lowest in r²SCAN. HSE06's and rev-vdW-DF2's formation energies haven't been checked against measurements."], "members": [{"member": "Sc2O3 (Ia-3)", "note": "HSE06's value rests on elemental Sc, and a hybrid is poorly suited to a metal with partly filled d bands.", "r²SCAN": 10.22, "HSE06": 10.42, "rev-vdW-DF2": 9.87}, {"member": "ScAl7N8 (Cm)", "note": "HSE06's value rests on elemental Sc, and a hybrid is poorly suited to a metal with partly filled d bands.", "r²SCAN": 8.26, "HSE06": 8.36, "rev-vdW-DF2": 7.81}], "agreement": {"margin": 0.1, "all methods": {"on_each_member's_sign": {"agree": 2, "disagree": 0}, "on_each_pair's_order": {"agree": 1, "disagree": 0}}, "HSE06 against r²SCAN": {"on_each_member's_sign": {"agree": 2, "disagree": 0}, "on_each_pair's_order": {"agree": 1, "disagree": 0}, "mean_difference": 0.15, "mean_absolute_difference_as_percent_of_the_mean_size": 1.6, "mean_absolute_difference_in_changes_between_members_as_percent_of_their_mean_size": 5.1}, "rev-vdW-DF2 against r²SCAN": {"on_each_member's_sign": {"agree": 2, "disagree": 0}, "on_each_pair's_order": {"agree": 1, "disagree": 0}, "mean_difference": -0.4, "mean_absolute_difference_as_percent_of_the_mean_size": 4.3, "mean_absolute_difference_in_changes_between_members_as_percent_of_their_mean_size": 5.1}}}]}